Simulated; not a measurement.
{"formula": "PtB", "space_group": "I4/mmm", "property": "Bader charges", "method": {"name": "r²SCAN, with Bader's analysis of the density", "program": "our DFT code", "known_error": "In our tests on over 100 crystals, our DFT code's and VASP's mean charges of an element differed by 0.01 e in the median, and by about 0.3 e at most, in perchlorates, where our DFT code's match a calculation with all the electrons."}, "notes": ["A Bader charge is not an oxidation state: in a salt it's usually smaller, and in an alloy it also counts how the atoms share the space.", "Our own script averages the atoms' charges, and gives any maximum of the density on a bond between two like atoms of a non-metal or metalloid to those atoms.", "Electrons between the atoms, as in an electride, count as an atom's unless the density has a maximum there.", "The values leave out spin–orbit coupling."], "values": {"mean_charges_e": {"Pt": -0.37, "B": 0.37}, "mean_basin_volumes_Å3": {"Pt": 20.0, "B": 7.3}}, "structure": {"cell": {"a": 3.817, "c": 7.508}, "sites": [["Pt", "4d", 0, 0.5, 0.25], ["B", "4e", 0, 0, 0.1137]], "relaxed_in": "r²SCAN", "starting_structure": "a calculated one from the Alexandria database"}, "ground_state": {"method": "r²SCAN", "program": "our DFT code", "energy_above_hull_meV_per_atom": 0, "magnetic_order": "none"}, "run_times": {"this_property": ["Our DFT code, r²SCAN single point with Bader charges (4 atoms, 3,888 k-points): 16 s on 4 vCPUs (AMD EPYC)."]}}